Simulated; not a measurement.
{"material": "amorphous Ba₂La₂O₅ on 4H-SiC", "family": "amorphous insulators on GaN and silicon carbide", "design": {"channel": "4H-SiC", "host": "Ba", "guest": "La", "share": 0.5, "nitrogen": 0}, "what": "one periodic stack of amorphous Ba₂La₂O₅ and 4H-SiC(0001), with two interfaces", "formula": "Ba18La18C120H24O57Si120", "method": "Quenched from the melt with the learned potential PET-MAD, and partly relaxed in r²SCAN with the channel's inner planes held. The barriers use this stack's line-up, HSE06 edges for the channel, and dielectric-dependent PBE0 edges for the vibrating glass. The channel is two mirrored halves, whose backs are capped with hydrogen and face each other across a gap.", "check_against_measurements": {"summary": "Barriers for holes were compared with 18 photoemission values from three groups, mostly of simple oxides on GaN. A change of insulator within one group's values was 0.63 eV off, against 1.03 eV for predicting no change, but among the metal oxides alone it was hardly better than predicting no change. Barriers for electrons failed the same check (1.6 eV off, no better than no change), and oxynitrides, the interface's own dipole and the other properties are unchecked.", "properties": {"barrier for holes": {"bar": "missed, with an error in a change of 0.63 eV, where 0.5 was allowed and predicting no change gives 1.03", "least_change_taken_as_resolved": "0.65 eV"}}, "failed": {"barrier for electrons": "an error in a change of 1.63 eV, against a bar of 0.50 and 1.60 for predicting no change"}}, "known_limit": "Against 12 measured cases on GaN and SiC, ten of this method's conduction edges were within about 0.8 eV, as often high as low. MgO's was about 3 eV too low, and that of an oxide of Al and Ti 1.5 eV too high. So a change in the barrier for electrons between insulators was no better than predicting none.", "caveats": ["By our own rule, a cell is partly crystallised if its cations' strongest Bragg peak is over half a perfect crystal's. Glassy ones have 0.15 to 0.4 of it, and some lie between.", "The hybrid's gaps of these glasses can miss those of real films by about 2 eV either way. Silica's is 9.9 eV against a measured 8.9 (Afanas'ev and Stesmans, 2000), and MgO's barriers on GaN are 2.3 eV for holes and 0.1 for electrons, against a measured 1.2 and 2.8 (Supardan and colleagues, 2019)."], "quench_ps": 13.8, "partly_crystallised": false, "strongest_bragg_peak_of_the_cations": 0.313, "barriers_ev": {"electrons": 0.85, "holes": 0.257}, "r2scan_gap_at_one_k_point_ev": 1.064, "largest_force_left_ev_angstrom": 0.156, "structure_from_learned_potential": {"lattice_angstrom": [[9.228, 5.328, 0.0], [-9.228, 5.328, 0.0], [0.0, 0.0, 49.003]], "sites_fractional": [["Si", 0.0026, 0.5033, 0.5621], ["Si", 0.1691, 0.8353, 0.5621], ["Si", 0.0049, 0.002, 0.5519], ["Si", 0.1598, 0.3249, 0.5602], ["Si", 0.3389, 0.6718, 0.5613], ["Si", 0.3384, 0.1666, 0.5601], ["Si", 0.4958, 0.4984, 0.5603], ["Si", 0.6723, 0.8452, 0.5592], ["Si", 0.502, 0.0018, 0.5596], ["Si", 0.6718, 0.3406, 0.5612], ["Si", 0.8293, 0.6709, 0.5621], ["Si", 0.8363, 0.1726, 0.5508], ["C", 0.1691, 0.6691, 0.5483], ["C", 0.3342, 0.9995, 0.5469], ["C", 0.172, 0.168, 0.5456], ["C", 0.3284, 0.4975, 0.5479], ["C", 0.5033, 0.8371, 0.5463], ["C", 0.503, 0.3353, 0.5471], ["C", 0.6643, 0.6705, 0.5476], ["C", 0.8393, 0.0058, 0.5448], ["C", 0.6679, 0.1707, 0.5464], ["C", 0.8369, 0.5064, 0.5481], ["C", 0.0, 0.832, 0.5473], ["C", 0.0028, 0.3389, 0.5459], ["Si", 0.1673, 0.6674, 0.5091], ["Si", 0.3331, 0.9991, 0.5084], ["Si", 0.1688, 0.1676, 0.507], ["Si", 0.3325, 0.4999, 0.5087], ["Si", 0.4994, 0.8329, 0.5081], ["Si", 0.5009, 0.334, 0.5084], ["Si", 0.6655, 0.6664, 0.5086], ["Si", 0.8336, 1.0, 0.506], ["Si", 0.6659, 0.1677, 0.5072], ["Si", 0.8338, 0.5017, 0.509], ["Si", 0.0002, 0.8319, 0.5077], ["Si", 0.0014, 0.3359, 0.5071], ["C", 0.1667, 0.5, 0.4951], ["C", 0.3333, 0.8333, 0.4951], ["C", 0.1667, 1.0, 0.4951], ["C", 0.3333, 0.3333, 0.4951], ["C", 0.5, 0.6667, 0.4951], ["C", 0.5, 0.1667, 0.4951], ["C", 0.6667, 0.5, 0.4951], ["C", 0.8333, 0.8333, 0.4951], ["C", 0.6667, 1.0, 0.4951], ["C", 0.8333, 0.3333, 0.4951], ["C", 0.0, 0.6667, 0.4951], ["C", 0.0, 0.1667, 0.4951], ["Si", 0.1667, 0.5, 0.4565], ["Si", 0.3333, 0.8333, 0.4565], ["Si", 0.1667, 1.0, 0.4565], ["Si", 0.3333, 0.3333, 0.4565], ["Si", 0.5, 0.6667, 0.4565], ["Si", 0.5, 0.1667, 0.4565], ["Si", 0.6667, 0.5, 0.4565], ["Si", 0.8333, 0.8333, 0.4565], ["Si", 0.6667, 1.0, 0.4565], ["Si", 0.8333, 0.3333, 0.4565], ["Si", 0.0, 0.6667, 0.4565], ["Si", 0.0, 0.1667, 0.4565], ["C", 0.1667, 0.6667, 0.4436], ["C", 0.3333, 0.0, 0.4436], ["C", 0.1667, 0.1667, 0.4436], ["C", 0.3333, 0.5, 0.4436], ["C", 0.5, 0.8333, 0.4436], ["C", 0.5, 0.3333, 0.4436], ["C", 0.6667, 0.6667, 0.4436], ["C", 0.8333, 0.0, 0.4436], ["C", 0.6667, 0.1667, 0.4436], ["C", 0.8333, 0.5, 0.4436], ["C", 0.0, 0.8333, 0.4436], ["C", 0.0, 0.3333, 0.4436], ["Si", 0.1667, 0.6667, 0.4051], ["Si", 0.3333, 0.0, 0.4051], ["Si", 0.1667, 0.1667, 0.4051], ["Si", 0.3333, 0.5, 0.4051], ["Si", 0.5, 0.8333, 0.4051], ["Si", 0.5, 0.3333, 0.4051], ["Si", 0.6667, 0.6667, 0.4051], ["Si", 0.8333, 0.0, 0.4051], ["Si", 0.6667, 0.1667, 0.4051], ["Si", 0.8333, 0.5, 0.4051], ["Si", 0.0, 0.8333, 0.4051], ["Si", 0.0, 0.3333, 0.4051], ["C", 1.0, 0.5, 0.3924], ["C", 0.1667, 0.8333, 0.3924], ["C", 0.0, 0.0, 0.3924], ["C", 0.1667, 0.3333, 0.3924], ["C", 0.3333, 0.6667, 0.3924], ["C", 0.3333, 0.1667, 0.3924], ["C", 0.5, 0.5, 0.3924], ["C", 0.6667, 0.8333, 0.3924], ["C", 0.5, 1.0, 0.3924], ["C", 0.6667, 0.3333, 0.3924], ["C", 0.8333, 0.6667, 0.3924], ["C", 0.8333, 0.1667, 0.3924], ["Si", 1.0, 0.5, 0.3537], ["Si", 0.1667, 0.8333, 0.3537], ["Si", 0.0, 0.0, 0.3537], ["Si", 0.1667, 0.3333, 0.3537], ["Si", 0.3333, 0.6667, 0.3537], ["Si", 0.3333, 0.1667, 0.3537], ["Si", 0.5, 0.5, 0.3537], ["Si", 0.6667, 0.8333, 0.3537], ["Si", 0.5, 1.0, 0.3537], ["Si", 0.6667, 0.3333, 0.3537], ["Si", 0.8333, 0.6667, 0.3537], ["Si", 0.8333, 0.1667, 0.3537], ["C", 0.1667, 0.6667, 0.3408], ["C", 0.3333, 0.0, 0.3408], ["C", 0.1667, 0.1667, 0.3408], ["C", 0.3333, 0.5, 0.3408], ["C", 0.5, 0.8333, 0.3408], ["C", 0.5, 0.3333, 0.3408], ["C", 0.6667, 0.6667, 0.3408], ["C", 0.8333, 0.0, 0.3408], ["C", 0.6667, 0.1667, 0.3408], ["C", 0.8333, 0.5, 0.3408], ["C", 0.0, 0.8333, 0.3408], ["C", 0.0, 0.3333, 0.3408], ["H", 0.1667, 0.6667, 0.319], ["H", 0.3333, 0.0, 0.319], ["H", 0.1667, 0.1667, 0.319], ["H", 0.3333, 0.5, 0.319], ["H", 0.5, 0.8333, 0.319], ["H", 0.5, 0.3333, 0.319], ["H", 0.6667, 0.6667, 0.319], ["H", 0.8333, 0.0, 0.319], ["H", 0.6667, 0.1667, 0.319], ["H", 0.8333, 0.5, 0.319], ["H", 0.0, 0.8333, 0.319], ["H", 0.0, 0.3333, 0.319], ["Si", 0.9943, 0.496, 0.9983], ["Si", 0.1691, 0.8429, 0.0012], ["Si", 0.9997, 0.0004, 0.9975], ["Si", 0.1707, 0.3379, 0.9968], ["Si", 0.3272, 0.6701, 0.9988], ["Si", 0.3349, 0.1719, 0.0061], ["Si", 0.5026, 0.5039, 0.9985], ["Si", 0.6657, 0.8332, 0.9997], ["Si", 0.5018, 0.0011, 0.0098], ["Si", 0.6564, 0.3244, 0.9981], ["Si", 0.8349, 0.6664, 0.9968], ["Si", 0.8342, 0.1635, 0.999], ["C", 0.1616, 0.6684, 0.0122], ["C", 0.3366, 0.0052, 0.0151], ["C", 0.165, 0.1682, 0.0121], ["C", 0.3341, 0.5046, 0.0114], ["C", 0.497, 0.8315, 0.0134], ["C", 0.5009, 0.3375, 0.0135], ["C", 0.6691, 0.668, 0.012], ["C", 0.8338, 0.999, 0.0125], ["C", 0.6693, 0.1677, 0.0136], ["C", 0.8268, 0.4952, 0.0108], ["C", 0.9986, 0.8347, 0.0121], ["C", 0.0014, 0.3328, 0.0115], ["Si", 0.1647, 0.6658, 0.0509], ["Si", 0.333, 0.0005, 0.0536], ["Si", 0.1655, 0.1673, 0.0514], ["Si", 0.3329, 0.5007, 0.0504], ["Si", 0.4995, 0.8316, 0.0524], ["Si", 0.501, 0.3353, 0.052], ["Si", 0.6679, 0.667, 0.0506], ["Si", 0.8341, 0.9996, 0.0509], ["Si", 0.6688, 0.1684, 0.0524], ["Si", 0.8321, 0.4996, 0.0502], ["Si", 0.9982, 0.8327, 0.0508], ["Si", 0.001, 0.3335, 0.0505], ["C", 0.1667, 0.5, 0.0641], ["C", 0.3333, 0.8333, 0.0641], ["C", 0.1667, 1.0, 0.0641], ["C", 0.3333, 0.3333, 0.0641], ["C", 0.5, 0.6667, 0.0641], ["C", 0.5, 0.1667, 0.0641], ["C", 0.6667, 0.5, 0.0641], ["C", 0.8333, 0.8333, 0.0641], ["C", 0.6667, 1.0, 0.0641], ["C", 0.8333, 0.3333, 0.0641], ["C", 0.0, 0.6667, 0.0641], ["C", 0.0, 0.1667, 0.0641], ["Si", 0.1667, 0.5, 0.1028], ["Si", 0.3333, 0.8333, 0.1028], ["Si", 0.1667, 1.0, 0.1028], ["Si", 0.3333, 0.3333, 0.1028], ["Si", 0.5, 0.6667, 0.1028], ["Si", 0.5, 0.1667, 0.1028], ["Si", 0.6667, 0.5, 0.1028], ["Si", 0.8333, 0.8333, 0.1028], ["Si", 0.6667, 1.0, 0.1028], ["Si", 0.8333, 0.3333, 0.1028], ["Si", 0.0, 0.6667, 0.1028], ["Si", 0.0, 0.1667, 0.1028], ["C", 0.1667, 0.6667, 0.1156], ["C", 0.3333, 0.0, 0.1156], ["C", 0.1667, 0.1667, 0.1156], ["C", 0.3333, 0.5, 0.1156], ["C", 0.5, 0.8333, 0.1156], ["C", 0.5, 0.3333, 0.1156], ["C", 0.6667, 0.6667, 0.1156], ["C", 0.8333, 0.0, 0.1156], ["C", 0.6667, 0.1667, 0.1156], ["C", 0.8333, 0.5, 0.1156], ["C", 0.0, 0.8333, 0.1156], ["C", 0.0, 0.3333, 0.1156], ["Si", 0.1667, 0.6667, 0.1542], ["Si", 0.3333, 0.0, 0.1542], ["Si", 0.1667, 0.1667, 0.1542], ["Si", 0.3333, 0.5, 0.1542], ["Si", 0.5, 0.8333, 0.1542], ["Si", 0.5, 0.3333, 0.1542], ["Si", 0.6667, 0.6667, 0.1542], ["Si", 0.8333, 0.0, 0.1542], ["Si", 0.6667, 0.1667, 0.1542], ["Si", 0.8333, 0.5, 0.1542], ["Si", 0.0, 0.8333, 0.1542], ["Si", 0.0, 0.3333, 0.1542], ["C", 1.0, 0.5, 0.1669], ["C", 0.1667, 0.8333, 0.1669], ["C", 0.0, 0.0, 0.1669], ["C", 0.1667, 0.3333, 0.1669], ["C", 0.3333, 0.6667, 0.1669], ["C", 0.3333, 0.1667, 0.1669], ["C", 0.5, 0.5, 0.1669], ["C", 0.6667, 0.8333, 0.1669], ["C", 0.5, 1.0, 0.1669], ["C", 0.6667, 0.3333, 0.1669], ["C", 0.8333, 0.6667, 0.1669], ["C", 0.8333, 0.1667, 0.1669], ["Si", 1.0, 0.5, 0.2055], ["Si", 0.1667, 0.8333, 0.2055], ["Si", 0.0, 0.0, 0.2055], ["Si", 0.1667, 0.3333, 0.2055], ["Si", 0.3333, 0.6667, 0.2055], ["Si", 0.3333, 0.1667, 0.2055], ["Si", 0.5, 0.5, 0.2055], ["Si", 0.6667, 0.8333, 0.2055], ["Si", 0.5, 1.0, 0.2055], ["Si", 0.6667, 0.3333, 0.2055], ["Si", 0.8333, 0.6667, 0.2055], ["Si", 0.8333, 0.1667, 0.2055], ["C", 0.1667, 0.6667, 0.2184], ["C", 0.3333, 0.0, 0.2184], ["C", 0.1667, 0.1667, 0.2184], ["C", 0.3333, 0.5, 0.2184], ["C", 0.5, 0.8333, 0.2184], ["C", 0.5, 0.3333, 0.2184], ["C", 0.6667, 0.6667, 0.2184], ["C", 0.8333, 0.0, 0.2184], ["C", 0.6667, 0.1667, 0.2184], ["C", 0.8333, 0.5, 0.2184], ["C", 0.0, 0.8333, 0.2184], ["C", 0.0, 0.3333, 0.2184], ["H", 0.1667, 0.6667, 0.2402], ["H", 0.3333, 0.0, 0.2402], ["H", 0.1667, 0.1667, 0.2402], ["H", 0.3333, 0.5, 0.2402], ["H", 0.5, 0.8333, 0.2402], ["H", 0.5, 0.3333, 0.2402], ["H", 0.6667, 0.6667, 0.2402], ["H", 0.8333, 0.0, 0.2402], ["H", 0.6667, 0.1667, 0.2402], ["H", 0.8333, 0.5, 0.2402], ["H", 0.0, 0.8333, 0.2402], ["H", 0.0, 0.3333, 0.2402], ["O", 0.7879, 0.0931, 0.707], ["La", 0.602, 0.7, 0.6203], ["O", 0.0363, 0.5077, 0.8105], ["O", 0.8564, 0.1884, 0.8415], ["O", 0.3609, 0.6874, 0.5943], ["O", 0.8626, 0.3467, 0.6647], ["La", 0.3215, 0.7225, 0.693], ["O", 0.0173, 0.1419, 0.7941], ["O", 0.5193, 0.7494, 0.7195], ["Ba", 0.9704, 0.3084, 0.9296], ["O", 0.991, 0.4925, 0.9652], ["O", 0.6935, 0.3204, 0.8107], ["La", 0.1322, 0.711, 0.9387], ["La", 0.1899, 0.6241, 0.7717], ["O", 0.9047, 0.0696, 0.6504], ["Ba", 0.9207, 0.5961, 0.6329], ["O", 0.4296, 0.0023, 0.7086], ["O", 0.3563, 0.194, 0.7794], ["O", 0.187, 0.5744, 0.9093], ["Ba", 0.9259, 0.9772, 0.8315], ["La", 0.3927, 0.5648, 0.9321], ["Ba", 0.6828, 0.4353, 0.9241], ["O", 0.6459, 0.8317, 0.9673], ["La", 0.6454, 0.2032, 0.6919], ["O", 0.4335, 0.3982, 0.9094], ["O", 0.1199, 0.2797, 0.5918], ["La", 0.3063, 0.0086, 0.8119], ["O", 0.8072, 0.5636, 0.7703], ["La", 0.4979, 0.318, 0.6269], ["O", 0.5269, 0.1318, 0.6485], ["Ba", 0.7679, 0.168, 0.6192], ["O", 0.6145, 0.2792, 0.9666], ["O", 0.2048, 0.891, 0.9697], ["O", 0.3229, 0.6899, 0.966], ["O", 0.7514, 0.4767, 0.8649], ["La", 0.1832, 0.9536, 0.7034], ["O", 0.3744, 0.8802, 0.7844], ["Ba", 0.2778, 0.148, 0.9393], ["O", 0.2816, 0.9165, 0.9149], ["O", 0.3324, 0.1632, 0.5928], ["La", 0.8752, 0.2634, 0.7923], ["O", 0.4756, 0.777, 0.6508], ["Ba", 0.9574, 0.063, 0.7454], ["O", 0.0755, 0.3814, 0.7608], ["La", 0.3829, 0.8223, 0.8821], ["O", 0.1644, 0.1617, 0.7071], ["O", 0.6783, 0.3389, 0.594], ["O", 0.0049, 0.4869, 0.5949], ["O", 0.1782, 0.8197, 0.6634], ["Ba", 0.5343, 0.8195, 0.8168], ["Ba", 0.8042, 0.8428, 0.9327], ["Ba", 0.5654, 0.0158, 0.9424], ["O", 0.7138, 0.7032, 0.8205], ["O", 0.6414, 0.5583, 0.6501], ["O", 0.8466, 0.672, 0.9634], ["O", 0.1644, 0.8392, 0.5952], ["La", 0.3646, 0.8977, 0.628], ["Ba", 0.8954, 0.5822, 0.7206], ["O", 0.6985, 0.1981, 0.7548], ["O", 0.8237, 0.6873, 0.5948], ["O", 0.3862, 0.5925, 0.7825], ["O", 0.0083, 0.0094, 0.9645], ["Ba", 0.2164, 0.4736, 0.6268], ["O", 0.0774, 0.85, 0.8221], ["Ba", 0.507, 0.4973, 0.8567], ["Ba", 0.6486, 0.6852, 0.7638], ["O", 0.2105, 0.4856, 0.6816], ["Ba", 0.1213, 0.4346, 0.8539], ["O", 0.2872, 0.2816, 0.6473], ["La", 0.0077, 0.2469, 0.6827], ["O", 0.3744, 0.6527, 0.8547], ["O", 0.5084, 0.4965, 0.9659], ["Ba", 0.7348, 0.8514, 0.685], ["Ba", 0.3994, 0.4022, 0.6942], ["O", 0.265, 0.3227, 0.8348], ["O", 0.8166, 0.152, 0.9666], ["La", 0.8619, 0.5949, 0.8194], ["La", 0.2493, 0.3331, 0.7892], ["O", 0.5171, 0.015, 0.5921], ["O", 0.706, 0.8912, 0.591], ["O", 0.7113, 0.2158, 0.9072], ["O", 0.172, 0.7276, 0.7284], ["O", 0.4857, 0.492, 0.5936], ["O", 0.9308, 0.8322, 0.7153], ["La", 0.5449, 0.9543, 0.7466], ["La", 0.599, 0.3269, 0.7662], ["O", 0.1827, 0.3383, 0.9638], ["O", 0.6115, 0.3759, 0.7171], ["O", 0.7126, 0.938, 0.7741], ["O", 0.5455, 0.7964, 0.9107], ["La", 0.6828, 0.2318, 0.8582], ["Ba", 0.0921, 0.0535, 0.6207], ["O", 0.4611, 0.0002, 0.8473]]}, "structure_after_r2scan": {"lattice_angstrom": [[9.228, 5.328, 0.0], [-9.228, 5.328, 0.0], [0.0, 0.0, 49.003]], "sites_fractional": [["Si", 0.0012, 0.5012, 0.562], ["Si", 0.1685, 0.8336, 0.5617], ["Si", 0.0032, 0.0007, 0.5506], ["Si", 0.1559, 0.3205, 0.5603], ["Si", 0.336, 0.668, 0.5613], ["Si", 0.3368, 0.1643, 0.5599], ["Si", 0.4939, 0.4956, 0.5604], ["Si", 0.6693, 0.8412, 0.5589], ["Si", 0.4987, 0.9975, 0.5598], ["Si", 0.6706, 0.3383, 0.5612], ["Si", 0.8282, 0.6685, 0.5621], ["Si", 0.8352, 0.1705, 0.5504], ["C", 0.1676, 0.6671, 0.548], ["C", 0.3332, 0.9981, 0.5466], ["C", 0.1704, 0.1659, 0.5453], ["C", 0.3261, 0.4942, 0.548], ["C", 0.5008, 0.8338, 0.5462], ["C", 0.5019, 0.3334, 0.547], ["C", 0.6631, 0.6678, 0.5475], ["C", 0.8368, 0.0032, 0.5443], ["C", 0.6665, 0.1677, 0.5466], ["C", 0.8357, 0.5044, 0.548], ["C", 0.9988, 0.8314, 0.5473], ["C", 0.0008, 0.3365, 0.5457], ["Si", 0.1672, 0.6671, 0.5092], ["Si", 0.3332, 0.9987, 0.5085], ["Si", 0.1688, 0.1674, 0.5069], ["Si", 0.3317, 0.499, 0.509], ["Si", 0.4987, 0.832, 0.5082], ["Si", 0.501, 0.3338, 0.5086], ["Si", 0.6647, 0.6655, 0.5088], ["Si", 0.8331, 0.9996, 0.5057], ["Si", 0.6658, 0.1673, 0.5074], ["Si", 0.8335, 0.5014, 0.5092], ["Si", 0.0002, 0.8319, 0.5077], ["Si", 0.0011, 0.3357, 0.5071], ["C", 0.1667, 0.5, 0.4951], ["C", 0.3333, 0.8333, 0.4951], ["C", 0.1667, 1.0, 0.4951], ["C", 0.3333, 0.3333, 0.4951], ["C", 0.5, 0.6667, 0.4951], ["C", 0.5, 0.1667, 0.4951], ["C", 0.6667, 0.5, 0.4951], ["C", 0.8333, 0.8333, 0.4951], ["C", 0.6667, 1.0, 0.4951], ["C", 0.8333, 0.3333, 0.4951], ["C", 0.0, 0.6667, 0.4951], ["C", 0.0, 0.1667, 0.4951], ["Si", 0.1667, 0.5, 0.4565], ["Si", 0.3333, 0.8333, 0.4565], ["Si", 0.1667, 1.0, 0.4565], ["Si", 0.3333, 0.3333, 0.4565], ["Si", 0.5, 0.6667, 0.4565], ["Si", 0.5, 0.1667, 0.4565], ["Si", 0.6667, 0.5, 0.4565], ["Si", 0.8333, 0.8333, 0.4565], ["Si", 0.6667, 1.0, 0.4565], ["Si", 0.8333, 0.3333, 0.4565], ["Si", 0.0, 0.6667, 0.4565], ["Si", 0.0, 0.1667, 0.4565], ["C", 0.1667, 0.6667, 0.4436], ["C", 0.3333, 0.0, 0.4436], ["C", 0.1667, 0.1667, 0.4436], ["C", 0.3333, 0.5, 0.4436], ["C", 0.5, 0.8333, 0.4436], ["C", 0.5, 0.3333, 0.4436], ["C", 0.6667, 0.6667, 0.4436], ["C", 0.8333, 0.0, 0.4436], ["C", 0.6667, 0.1667, 0.4436], ["C", 0.8333, 0.5, 0.4436], ["C", 0.0, 0.8333, 0.4436], ["C", 0.0, 0.3333, 0.4436], ["Si", 0.1667, 0.6667, 0.4051], ["Si", 0.3333, 0.0, 0.4051], ["Si", 0.1667, 0.1667, 0.4051], ["Si", 0.3333, 0.5, 0.4051], ["Si", 0.5, 0.8333, 0.4051], ["Si", 0.5, 0.3333, 0.4051], ["Si", 0.6667, 0.6667, 0.4051], ["Si", 0.8333, 0.0, 0.4051], ["Si", 0.6667, 0.1667, 0.4051], ["Si", 0.8333, 0.5, 0.4051], ["Si", 0.0, 0.8333, 0.4051], ["Si", 0.0, 0.3333, 0.4051], ["C", 1.0, 0.5, 0.3924], ["C", 0.1667, 0.8333, 0.3924], ["C", 0.0, 0.0, 0.3924], ["C", 0.1667, 0.3333, 0.3924], ["C", 0.3333, 0.6667, 0.3924], ["C", 0.3333, 0.1667, 0.3924], ["C", 0.5, 0.5, 0.3924], ["C", 0.6667, 0.8333, 0.3924], ["C", 0.5, 1.0, 0.3924], ["C", 0.6667, 0.3333, 0.3924], ["C", 0.8333, 0.6667, 0.3924], ["C", 0.8333, 0.1667, 0.3924], ["Si", 1.0, 0.5, 0.3537], ["Si", 0.1667, 0.8333, 0.3537], ["Si", 0.0, 0.0, 0.3537], ["Si", 0.1667, 0.3333, 0.3537], ["Si", 0.3333, 0.6667, 0.3537], ["Si", 0.3333, 0.1667, 0.3537], ["Si", 0.5, 0.5, 0.3537], ["Si", 0.6667, 0.8333, 0.3537], ["Si", 0.5, 1.0, 0.3537], ["Si", 0.6667, 0.3333, 0.3537], ["Si", 0.8333, 0.6667, 0.3537], ["Si", 0.8333, 0.1667, 0.3537], ["C", 0.1667, 0.6667, 0.3408], ["C", 0.3333, 0.0, 0.3408], ["C", 0.1667, 0.1667, 0.3408], ["C", 0.3333, 0.5, 0.3408], ["C", 0.5, 0.8333, 0.3408], ["C", 0.5, 0.3333, 0.3408], ["C", 0.6667, 0.6667, 0.3408], ["C", 0.8333, 0.0, 0.3408], ["C", 0.6667, 0.1667, 0.3408], ["C", 0.8333, 0.5, 0.3408], ["C", 0.0, 0.8333, 0.3408], ["C", 0.0, 0.3333, 0.3408], ["H", 0.1667, 0.6667, 0.319], ["H", 0.3333, 0.0, 0.319], ["H", 0.1667, 0.1667, 0.319], ["H", 0.3333, 0.5, 0.319], ["H", 0.5, 0.8333, 0.319], ["H", 0.5, 0.3333, 0.319], ["H", 0.6667, 0.6667, 0.319], ["H", 0.8333, 0.0, 0.319], ["H", 0.6667, 0.1667, 0.319], ["H", 0.8333, 0.5, 0.319], ["H", 0.0, 0.8333, 0.319], ["H", 0.0, 0.3333, 0.319], ["Si", 0.9929, 0.493, 0.9978], ["Si", 0.1678, 0.8391, 0.0006], ["Si", 0.9985, 0.9978, 0.9972], ["Si", 0.1715, 0.3369, 0.997], ["Si", 0.3275, 0.6676, 0.9985], ["Si", 0.3349, 0.1705, 0.0088], ["Si", 0.5034, 0.5038, 0.9989], ["Si", 0.6674, 0.8323, 0.9998], ["Si", 0.5021, 0.0004, 0.0095], ["Si", 0.6525, 0.3194, 0.9981], ["Si", 0.8344, 0.664, 0.9968], ["Si", 0.8333, 0.162, 0.9993], ["C", 0.1614, 0.6661, 0.0119], ["C", 0.3353, 0.0025, 0.0151], ["C", 0.1653, 0.1662, 0.0118], ["C", 0.3345, 0.5033, 0.0116], ["C", 0.4972, 0.8309, 0.0131], ["C", 0.5, 0.3363, 0.0139], ["C", 0.6698, 0.6671, 0.0123], ["C", 0.8346, 0.9982, 0.0126], ["C", 0.6689, 0.1663, 0.014], ["C", 0.8253, 0.492, 0.0106], ["C", 0.9988, 0.833, 0.0119], ["C", 0.0016, 0.3315, 0.0115], ["Si", 0.1641, 0.665, 0.0505], ["Si", 0.3329, 0.9997, 0.0537], ["Si", 0.1653, 0.1668, 0.0516], ["Si", 0.3329, 0.5008, 0.0503], ["Si", 0.4997, 0.8318, 0.0521], ["Si", 0.5011, 0.3354, 0.0523], ["Si", 0.6682, 0.6671, 0.0505], ["Si", 0.8343, 0.999, 0.0507], ["Si", 0.6687, 0.1678, 0.0524], ["Si", 0.8316, 0.4985, 0.0498], ["Si", 0.9979, 0.8319, 0.0504], ["Si", 0.001, 0.3334, 0.0502], ["C", 0.1667, 0.5, 0.0641], ["C", 0.3333, 0.8333, 0.0641], ["C", 0.1667, 1.0, 0.0641], ["C", 0.3333, 0.3333, 0.0641], ["C", 0.5, 0.6667, 0.0641], ["C", 0.5, 0.1667, 0.0641], ["C", 0.6667, 0.5, 0.0641], ["C", 0.8333, 0.8333, 0.0641], ["C", 0.6667, 1.0, 0.0641], ["C", 0.8333, 0.3333, 0.0641], ["C", 0.0, 0.6667, 0.0641], ["C", 0.0, 0.1667, 0.0641], ["Si", 0.1667, 0.5, 0.1028], ["Si", 0.3333, 0.8333, 0.1028], ["Si", 0.1667, 1.0, 0.1028], ["Si", 0.3333, 0.3333, 0.1028], ["Si", 0.5, 0.6667, 0.1028], ["Si", 0.5, 0.1667, 0.1028], ["Si", 0.6667, 0.5, 0.1028], ["Si", 0.8333, 0.8333, 0.1028], ["Si", 0.6667, 1.0, 0.1028], ["Si", 0.8333, 0.3333, 0.1028], ["Si", 0.0, 0.6667, 0.1028], ["Si", 0.0, 0.1667, 0.1028], ["C", 0.1667, 0.6667, 0.1156], ["C", 0.3333, 0.0, 0.1156], ["C", 0.1667, 0.1667, 0.1156], ["C", 0.3333, 0.5, 0.1156], ["C", 0.5, 0.8333, 0.1156], ["C", 0.5, 0.3333, 0.1156], ["C", 0.6667, 0.6667, 0.1156], ["C", 0.8333, 0.0, 0.1156], ["C", 0.6667, 0.1667, 0.1156], ["C", 0.8333, 0.5, 0.1156], ["C", 0.0, 0.8333, 0.1156], ["C", 0.0, 0.3333, 0.1156], ["Si", 0.1667, 0.6667, 0.1542], ["Si", 0.3333, 0.0, 0.1542], ["Si", 0.1667, 0.1667, 0.1542], ["Si", 0.3333, 0.5, 0.1542], ["Si", 0.5, 0.8333, 0.1542], ["Si", 0.5, 0.3333, 0.1542], ["Si", 0.6667, 0.6667, 0.1542], ["Si", 0.8333, 0.0, 0.1542], ["Si", 0.6667, 0.1667, 0.1542], ["Si", 0.8333, 0.5, 0.1542], ["Si", 0.0, 0.8333, 0.1542], ["Si", 0.0, 0.3333, 0.1542], ["C", 1.0, 0.5, 0.1669], ["C", 0.1667, 0.8333, 0.1669], ["C", 0.0, 0.0, 0.1669], ["C", 0.1667, 0.3333, 0.1669], ["C", 0.3333, 0.6667, 0.1669], ["C", 0.3333, 0.1667, 0.1669], ["C", 0.5, 0.5, 0.1669], ["C", 0.6667, 0.8333, 0.1669], ["C", 0.5, 1.0, 0.1669], ["C", 0.6667, 0.3333, 0.1669], ["C", 0.8333, 0.6667, 0.1669], ["C", 0.8333, 0.1667, 0.1669], ["Si", 1.0, 0.5, 0.2055], ["Si", 0.1667, 0.8333, 0.2055], ["Si", 0.0, 0.0, 0.2055], ["Si", 0.1667, 0.3333, 0.2055], ["Si", 0.3333, 0.6667, 0.2055], ["Si", 0.3333, 0.1667, 0.2055], ["Si", 0.5, 0.5, 0.2055], ["Si", 0.6667, 0.8333, 0.2055], ["Si", 0.5, 1.0, 0.2055], ["Si", 0.6667, 0.3333, 0.2055], ["Si", 0.8333, 0.6667, 0.2055], ["Si", 0.8333, 0.1667, 0.2055], ["C", 0.1667, 0.6667, 0.2184], ["C", 0.3333, 0.0, 0.2184], ["C", 0.1667, 0.1667, 0.2184], ["C", 0.3333, 0.5, 0.2184], ["C", 0.5, 0.8333, 0.2184], ["C", 0.5, 0.3333, 0.2184], ["C", 0.6667, 0.6667, 0.2184], ["C", 0.8333, 0.0, 0.2184], ["C", 0.6667, 0.1667, 0.2184], ["C", 0.8333, 0.5, 0.2184], ["C", 0.0, 0.8333, 0.2184], ["C", 0.0, 0.3333, 0.2184], ["H", 0.1667, 0.6667, 0.2402], ["H", 0.3333, 0.0, 0.2402], ["H", 0.1667, 0.1667, 0.2402], ["H", 0.3333, 0.5, 0.2402], ["H", 0.5, 0.8333, 0.2402], ["H", 0.5, 0.3333, 0.2402], ["H", 0.6667, 0.6667, 0.2402], ["H", 0.8333, 0.0, 0.2402], ["H", 0.6667, 0.1667, 0.2402], ["H", 0.8333, 0.5, 0.2402], ["H", 0.0, 0.8333, 0.2402], ["H", 0.0, 0.3333, 0.2402], ["O", 0.7532, 0.0523, 0.7072], ["La", 0.6015, 0.6973, 0.6204], ["O", 0.0347, 0.4743, 0.8106], ["O", 0.8595, 0.1684, 0.8454], ["O", 0.355, 0.6797, 0.5941], ["O", 0.836, 0.3049, 0.6646], ["La", 0.2972, 0.6795, 0.6924], ["O", 0.9861, 0.0847, 0.7975], ["O", 0.4855, 0.6914, 0.7177], ["Ba", 0.9709, 0.2902, 0.9303], ["O", 0.9888, 0.4862, 0.9647], ["O", 0.6865, 0.2919, 0.8149], ["La", 0.1356, 0.7006, 0.9378], ["La", 0.1892, 0.5717, 0.7717], ["O", 0.8782, 0.027, 0.6492], ["Ba", 0.9065, 0.5778, 0.6332], ["O", 0.4035, 0.9554, 0.7071], ["O", 0.3419, 0.143, 0.7848], ["O", 0.1878, 0.5577, 0.9098], ["Ba", 0.9489, 0.9626, 0.8399], ["La", 0.3897, 0.5448, 0.9327], ["Ba", 0.6894, 0.4203, 0.9239], ["O", 0.6505, 0.8303, 0.9675], ["La", 0.6137, 0.1636, 0.6917], ["O", 0.4293, 0.3714, 0.9108], ["O", 0.1074, 0.2655, 0.5913], ["La", 0.2998, 0.9481, 0.8133], ["O", 0.7843, 0.5208, 0.7734], ["La", 0.494, 0.3092, 0.6267], ["O", 0.5095, 0.1114, 0.6475], ["Ba", 0.757, 0.1529, 0.6192], ["O", 0.5944, 0.2612, 0.9675], ["O", 0.2072, 0.8868, 0.9691], ["O", 0.3255, 0.6834, 0.9656], ["O", 0.7482, 0.4458, 0.8694], ["La", 0.1501, 0.8995, 0.7039], ["O", 0.3663, 0.8237, 0.7842], ["Ba", 0.2831, 0.1316, 0.9379], ["O", 0.2908, 0.9035, 0.9141], ["O", 0.3271, 0.1605, 0.5924], ["La", 0.8697, 0.2324, 0.7965], ["O", 0.4509, 0.7449, 0.65], ["Ba", 0.9338, 0.0233, 0.7477], ["O", 0.0652, 0.3256, 0.7627], ["La", 0.3889, 0.7935, 0.8816], ["O", 0.1277, 0.1062, 0.7053], ["O", 0.6772, 0.3342, 0.5939], ["O", 0.0034, 0.4816, 0.5945], ["O", 0.1528, 0.7853, 0.6617], ["Ba", 0.548, 0.7751, 0.8157], ["Ba", 0.8028, 0.8324, 0.9326], ["Ba", 0.5596, 0.998, 0.943], ["O", 0.7228, 0.6835, 0.8309], ["O", 0.6425, 0.5507, 0.6485], ["O", 0.8469, 0.6683, 0.9637], ["O", 0.162, 0.8367, 0.5946], ["La", 0.3514, 0.877, 0.628], ["Ba", 0.876, 0.5276, 0.7244], ["O", 0.6845, 0.1502, 0.7611], ["O", 0.8252, 0.6857, 0.5946], ["O", 0.3775, 0.5263, 0.7849], ["O", 0.0083, 0.009, 0.9643], ["Ba", 0.2113, 0.4574, 0.6275], ["O", 0.0721, 0.809, 0.827], ["Ba", 0.4963, 0.4554, 0.8579], ["Ba", 0.6112, 0.614, 0.7557], ["O", 0.1807, 0.4389, 0.6814], ["Ba", 0.1153, 0.4152, 0.8563], ["O", 0.2807, 0.2635, 0.6465], ["La", 0.9731, 0.2013, 0.6829], ["O", 0.3775, 0.6184, 0.8554], ["O", 0.5137, 0.495, 0.9665], ["Ba", 0.7159, 0.8068, 0.6861], ["Ba", 0.3603, 0.3485, 0.6963], ["O", 0.2281, 0.264, 0.8407], ["O", 0.8116, 0.1496, 0.9671], ["La", 0.8544, 0.5699, 0.8221], ["La", 0.2264, 0.2729, 0.7948], ["O", 0.5091, 0.0064, 0.5922], ["O", 0.7059, 0.8894, 0.5905], ["O", 0.7103, 0.1941, 0.9096], ["O", 0.151, 0.6769, 0.7289], ["O", 0.4843, 0.4887, 0.5936], ["O", 0.9014, 0.7742, 0.7156], ["La", 0.5301, 0.9139, 0.7457], ["La", 0.5853, 0.2829, 0.7707], ["O", 0.1862, 0.3357, 0.9642], ["O", 0.5859, 0.3335, 0.72], ["O", 0.6828, 0.8589, 0.7677], ["O", 0.5479, 0.775, 0.912], ["La", 0.6778, 0.2019, 0.8604], ["Ba", 0.088, 0.0366, 0.6214], ["O", 0.4681, 0.9638, 0.8471]]}, "definitions": "The barrier for holes is the channel's valence edge less the insulator's, and that for electrons is the insulator's conduction edge less the channel's. By our own rule, the glass's valence edge passes over one filled level for every 20 anions, which in oxides usually puts it 0.2 to 0.7 eV under the highest, and with nitrogen can put it further. Its conduction edge passes over up to as many empty levels that are spread over fewer than ten atoms.", "run_times": ["r²SCAN and HSE06 on the channel's crystal (8 atoms): 8 s on 16 vCPUs (Intel Xeon).", "melt, quench and vibrations of the glass with PET-MAD, 6 runs (90 atoms): 2,168 to 2,321 s each on 4 vCPUs (AMD EPYC).", "r²SCAN relaxation of the glass in the DFT code, 6 runs (90 atoms): 273 to 904 s each on 16 vCPUs (AMD EPYC, Intel Xeon).", "levels of the glass in the DFT code, once with HSE06 and twice with dielectric-dependent PBE0, 6 runs (90 atoms): 292 to 607 s each on 16 vCPUs (AMD EPYC, Intel Xeon).", "melt and quench of the insulator on the channel with PET-MAD, 10 runs (261 atoms): 976 to 1,851 s each on 16 vCPUs (AMD EPYC).", "r²SCAN relaxation of the stack in the DFT code, 10 runs (357 atoms): 271 to 457 s each on 16 vCPUs (AMD EPYC, Intel Xeon)."]}